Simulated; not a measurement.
{"material": "amorphous Sn₃₄Ga₂₈Zn₂₆Si₁₂ oxide", "nominal_atomic_percent": {"Ga": 10.77, "O": 61.54, "Si": 4.62, "Sn": 13.08, "Zn": 10.0}, "how_its_cells_were_made": "The learned potential PET-MAD-S 1.6 cooled 6 melts of about 100 atoms (starting temperature 3200 to 3600 K) at 71 to 79 K/ps, with its pressure corrected to DFT's, to 45% of their starting temperature, and then to 300 K in a few ps. VASP, in r²SCAN+rVV10 without spin, then relaxed each glass's atoms and volume at 0 K. Springs kept the hot anions from pairing. So fast a quench leaves more disorder than a real glass has, and the composition may really crystallise or unmix.", "cell": "Number 1 of 6. One cell's values scatter about the glass's.", "atoms_in_the_cell": {"Ga": 10, "O": 61, "Si": 5, "Sn": 13, "Zn": 10}, "structure": {"method": "A learned potential's quench, last relaxed in r²SCAN+rVV10 by our DFT code.", "cubic_cell_side_angstrom": 10.738, "positions_angstrom": {"Ga": [[5.97, 0.61, 4.25], [6.22, 0.69, 7.48], [2.2, 4.52, 9.44], [4.59, 6.15, 4.82], [9.74, 5.32, 8.14], [4.64, 5.93, 8.55], [9.96, 9.29, 10.5], [7.72, 8.7, 4.76], [9.09, 2.09, 8.42], [6.35, 7.14, 2.3]], "O": [[2.81, 0.36, 9.01], [2.83, 5.88, 8.19], [3.66, 4.03, 2.13], [10.37, 6.95, 7.53], [8.73, 3.83, 8.05], [1.5, 7.75, 5.92], [9.72, 10.03, 6.9], [7.51, 7.99, 6.45], [10.47, 2.37, 1.97], [5.21, 0.5, 5.94], [5.41, 2.31, 3.7], [0.2, 10.16, 9.27], [3.94, 4.78, 10.33], [7.85, 8.06, 3.01], [4.94, 10.6, 2.94], [2.59, 1.97, 5.59], [6.86, 7.13, 0.5], [2.72, 9.89, 4.52], [0.05, 0.73, 4.63], [10.49, 7.79, 0.76], [9.14, 5.78, 1.91], [3.25, 6.95, 3.84], [7.78, 1.78, 1.79], [4.6, 9.79, 10.27], [6.15, 4.43, 1.08], [1.22, 5.06, 1.23], [5.55, 7.5, 8.89], [6.85, 10.47, 0.56], [8.11, 4.03, 3.65], [5.51, 8.51, 4.88], [9.45, 10.51, 1.1], [4.68, 2.28, 0.37], [10.73, 1.62, 7.66], [2.02, 2.84, 10.43], [3.97, 4.37, 5.01], [4.88, 8.12, 1.89], [3.9, 9.31, 7.54], [0.37, 9.31, 3.0], [8.44, 8.87, 9.57], [9.05, 5.43, 5.78], [8.81, 4.07, 0.08], [0.44, 5.05, 9.37], [7.83, 1.48, 7.16], [8.85, 6.25, 9.54], [4.88, 6.45, 6.62], [0.9, 4.55, 6.23], [1.54, 3.65, 3.71], [9.46, 2.79, 5.4], [5.98, 5.92, 3.63], [7.64, 10.57, 4.54], [2.87, 3.34, 8.11], [6.14, 4.87, 8.81], [6.93, 3.84, 5.79], [8.51, 1.36, 9.95], [1.46, 10.33, 6.81], [5.43, 2.05, 8.4], [2.36, 8.41, 9.45], [6.46, 9.79, 8.17], [9.7, 8.21, 4.86], [2.55, 1.52, 2.44], [0.38, 6.35, 3.62]], "Si": [[4.64, 3.91, 0.81], [8.43, 4.05, 5.27], [0.21, 10.72, 7.77], [8.16, 0.71, 0.63], [3.4, 9.57, 9.13]], "Sn": [[6.47, 8.88, 10.07], [8.8, 3.48, 1.94], [3.66, 2.05, 9.34], [0.78, 9.48, 5.02], [10.3, 5.8, 0.27], [1.59, 3.07, 1.62], [5.59, 8.33, 6.96], [3.45, 2.68, 3.87], [0.71, 2.64, 5.39], [0.06, 6.4, 5.58], [9.86, 7.66, 2.76], [4.03, 8.85, 3.49], [7.26, 5.36, 10.37]], "Zn": [[6.11, 4.04, 3.94], [6.68, 3.45, 7.63], [8.93, 0.75, 5.66], [3.29, 0.11, 6.22], [2.87, 4.51, 6.59], [10.63, 0.45, 2.62], [5.02, 0.39, 1.11], [2.09, 5.71, 2.93], [8.9, 8.42, 7.72], [1.77, 7.6, 7.86]]}}, "density": {"method": "The volume that VASP's r²SCAN+rVV10 gave after the learned potential's quench.", "known_error": "It was 4% from the measured density (root mean square) in 45 oxide glasses and dense films.", "g_per_cm3": 5.38}, "thermal_conductivity": {"method": "Calculated by the harmonic theory of Allen and Feldman, in r²SCAN+rVV10 without spin, by our plane-wave PAW DFT code. That relaxed the cell's atoms again at its volume, to 0.003 eV/Å, and found its force constants by perturbation theory, at 500 eV and Γ. They were interpolated to 4×4×4 wavevectors, with the long-ranged forces of the Born charges. A mode's diffusivity sums its couplings to the others by the heat flux, and we gave that sum's delta function a Gaussian's standard deviation of 1.1 meV, which is four spacings of the lower half of the modes. The modes have Bose–Einstein statistics, and the structure is frozen at every temperature. Anharmonicity, the long free paths of sound waves, any electrons' heat and a film's interfaces are left out.", "known_error": "It usually reads low, and it failed its check on films. For about 55 bulk oxide glasses at room temperature, it gave a median 0.8 of the measured value, and 0.65 to 1.1 for eight in ten. About a quarter of those were measured as diffusivities, which we multiplied by our own heat capacities. For 19 oxide and nitride films the median was 0.8 too, but that range was 0.5 to 1.6, and it predicted the changes between one laboratory's films no better than assuming none. In–Zn and In–Ga–Zn oxides read 0.45 to 0.75, and no oxide of Hf or Zr could be checked. Other temperatures are nearly unchecked, and the cold values can be much lower still, as Si₃N₄'s was at 100 K.", "cautions": ["Some of these results are doubtful; see the notes after them."], "at_300_k_w_per_m_k": 0.761, "along_x_y_and_z_at_300_k_w_per_m_k": [0.719, 0.766, 0.799], "by_temperature_w_per_m_k": {"100 K": 0.452, "150 K": 0.579, "200 K": 0.663, "250 K": 0.721, "300 K": 0.761, "400 K": 0.811, "500 K": 0.839, "600 K": 0.856}, "notes_on_the_results": {"cautions": ["In this cell, some interpolated modes away from Γ are imaginary, and are left out.", "In this cell, halving or doubling the Gaussian changes the value at 100 K by 10%."]}}, "dielectric_response": {"method": "Perturbation theory in r²SCAN+rVV10 by our DFT code, on a shifted 2×2×2 mesh, with the ions' part from the harmonic modes at Γ. One soft mode can dominate that part in a cell.", "known_error": "These weren't themselves checked against measurements. In 356 oxide cells both constants were a median 2% above those of a method in VASP, whose static constant erred by about 25% against measured oxides. That one was 1.6 to 1.8 times too high for five of nine films with much La or Zr, and only 0.4 to 0.6 of the four highest measured constants, those of Nb₂O₅, SrTa₂O₆, LaLuO₃ and a bismuth borate.", "electronic_dielectric_constant": 3.65, "static_dielectric_constant": 14.8, "mean_born_charges_e": {"Ga": 2.93, "O": -1.94, "Si": 3.31, "Sn": 3.87, "Zn": 2.23}}, "run_times": ["r²SCAN+rVV10 relaxation, perturbation theory with a field and Allen–Feldman sums in our DFT code (99 atoms): 646 s on 16 vCPUs (AMD EPYC)."]}